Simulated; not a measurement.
{"material": "amorphous Hf₂Nb₂O₉ on GaN", "family": "amorphous insulators on GaN and silicon carbide", "design": {"channel": "GaN", "host": "Hf", "guest": "Nb", "share": 0.5, "nitrogen": 0}, "what": "one periodic stack of amorphous Hf₂Nb₂O₉ and GaN(0001), with two interfaces", "formula": "Ga120Hf16Nb16H18N120O81", "method": "Quenched from the melt with the learned potential PET-MAD, and partly relaxed in r²SCAN with the channel's inner planes held. The barriers use this stack's line-up, HSE06 edges for the channel, and dielectric-dependent PBE0 edges for the vibrating glass. The channel is two mirrored halves, whose backs are capped with hydrogen and face each other across a gap.", "check_against_measurements": {"summary": "Barriers for holes were compared with 18 photoemission values from three groups, mostly of simple oxides on GaN. A change of insulator within one group's values was 0.63 eV off, against 1.03 eV for predicting no change, but among the metal oxides alone it was hardly better than predicting no change. Barriers for electrons failed the same check (1.6 eV off, no better than no change), and oxynitrides, the interface's own dipole and the other properties are unchecked.", "properties": {"barrier for holes": {"bar": "missed, with an error in a change of 0.63 eV, where 0.5 was allowed and predicting no change gives 1.03", "least_change_taken_as_resolved": "0.65 eV"}}, "failed": {"barrier for electrons": "an error in a change of 1.63 eV, against a bar of 0.50 and 1.60 for predicting no change"}}, "known_limit": "Against 12 measured cases on GaN and SiC, ten of this method's conduction edges were within about 0.8 eV, as often high as low. MgO's was about 3 eV too low, and that of an oxide of Al and Ti 1.5 eV too high. So a change in the barrier for electrons between insulators was no better than predicting none.", "caveats": ["By our own rule, a cell is partly crystallised if its cations' strongest Bragg peak is over half a perfect crystal's. Glassy ones have 0.15 to 0.4 of it, and some lie between.", "The hybrid's gaps of these glasses can miss those of real films by about 2 eV either way. Silica's is 9.9 eV against a measured 8.9 (Afanas'ev and Stesmans, 2000), and MgO's barriers on GaN are 2.3 eV for holes and 0.1 for electrons, against a measured 1.2 and 2.8 (Supardan and colleagues, 2019)."], "against_photoemission": "This very pair wasn't compared. In the check's HfO₂ on GaN, the barrier for holes is 0.31 eV above the median of 2 series of measurements (whose values span 1.3 eV). This design may miss by another amount.", "quench_ps": 13.8, "partly_crystallised": false, "strongest_bragg_peak_of_the_cations": 0.217, "barriers_ev": {"electrons": 1.018, "holes": 1.319}, "r2scan_gap_at_one_k_point_ev": 2.371, "largest_force_left_ev_angstrom": 0.035, "structure_from_learned_potential": {"lattice_angstrom": [[9.567, 5.524, 0.0], [-9.567, 5.524, 0.0], [0.0, 0.0, 46.523]], "sites_fractional": [["Ga", 0.0014, 0.505, 0.6042], ["Ga", 0.1675, 0.8369, 0.6051], ["Ga", 0.9981, 0.0111, 0.6023], ["Ga", 0.1679, 0.3361, 0.6016], ["Ga", 0.3322, 0.6703, 0.6023], ["Ga", 0.3312, 0.1688, 0.6025], ["Ga", 0.4999, 0.4982, 0.6053], ["Ga", 0.6636, 0.834, 0.6016], ["Ga", 0.501, 0.0022, 0.6016], ["Ga", 0.6652, 0.3343, 0.6035], ["Ga", 0.8318, 0.6724, 0.6043], ["Ga", 0.8309, 0.1673, 0.6029], ["N", 0.1655, 0.6715, 0.5889], ["N", 0.3331, 0.003, 0.5896], ["N", 0.1674, 0.1706, 0.5879], ["N", 0.3377, 0.5048, 0.5895], ["N", 0.4987, 0.835, 0.5885], ["N", 0.4998, 0.3343, 0.5895], ["N", 0.663, 0.6652, 0.5897], ["N", 0.8274, 0.0005, 0.5881], ["N", 0.6664, 0.1702, 0.5889], ["N", 0.8325, 0.5041, 0.591], ["N", 0.0007, 0.8406, 0.5915], ["N", 0.9986, 0.3349, 0.5898], ["Ga", 0.1665, 0.6675, 0.5475], ["Ga", 0.3328, 0.0001, 0.5476], ["Ga", 0.167, 0.1672, 0.5467], ["Ga", 0.335, 0.5011, 0.5475], ["Ga", 0.4998, 0.8333, 0.5469], ["Ga", 0.5, 0.3338, 0.5476], ["Ga", 0.6658, 0.6656, 0.5477], ["Ga", 0.8325, 0.0002, 0.5468], ["Ga", 0.6668, 0.1673, 0.5472], ["Ga", 0.8335, 0.5006, 0.5482], ["Ga", 0.0005, 0.8343, 0.5483], ["Ga", 0.9998, 0.3336, 0.5476], ["N", 0.0, 0.5, 0.5335], ["N", 0.1667, 0.8333, 0.5335], ["N", 0.0, 0.0, 0.5335], ["N", 0.1667, 0.3333, 0.5335], ["N", 0.3333, 0.6667, 0.5335], ["N", 0.3333, 0.1667, 0.5335], ["N", 0.5, 0.5, 0.5335], ["N", 0.6667, 0.8333, 0.5335], ["N", 0.5, 0.0, 0.5335], ["N", 0.6667, 0.3333, 0.5335], ["N", 0.8333, 0.6667, 0.5335], ["N", 0.8333, 0.1667, 0.5335], ["Ga", 0.0, 0.5, 0.4914], ["Ga", 0.1667, 0.8333, 0.4914], ["Ga", 0.0, 0.0, 0.4914], ["Ga", 0.1667, 0.3333, 0.4914], ["Ga", 0.3333, 0.6667, 0.4914], ["Ga", 0.3333, 0.1667, 0.4914], ["Ga", 0.5, 0.5, 0.4914], ["Ga", 0.6667, 0.8333, 0.4914], ["Ga", 0.5, 0.0, 0.4914], ["Ga", 0.6667, 0.3333, 0.4914], ["Ga", 0.8333, 0.6667, 0.4914], ["Ga", 0.8333, 0.1667, 0.4914], ["N", 0.1667, 0.6667, 0.4777], ["N", 0.3333, 1.0, 0.4777], ["N", 0.1667, 0.1667, 0.4777], ["N", 0.3333, 0.5, 0.4777], ["N", 0.5, 0.8333, 0.4777], ["N", 0.5, 0.3333, 0.4777], ["N", 0.6667, 0.6667, 0.4777], ["N", 0.8333, 1.0, 0.4777], ["N", 0.6667, 0.1667, 0.4777], ["N", 0.8333, 0.5, 0.4777], ["N", 0.0, 0.8333, 0.4777], ["N", 1.0, 0.3333, 0.4777], ["Ga", 0.1667, 0.6667, 0.4356], ["Ga", 0.3333, 1.0, 0.4356], ["Ga", 0.1667, 0.1667, 0.4356], ["Ga", 0.3333, 0.5, 0.4356], ["Ga", 0.5, 0.8333, 0.4356], ["Ga", 0.5, 0.3333, 0.4356], ["Ga", 0.6667, 0.6667, 0.4356], ["Ga", 0.8333, 1.0, 0.4356], ["Ga", 0.6667, 0.1667, 0.4356], ["Ga", 0.8333, 0.5, 0.4356], ["Ga", 0.0, 0.8333, 0.4356], ["Ga", 1.0, 0.3333, 0.4356], ["N", 0.0, 0.5, 0.4219], ["N", 0.1667, 0.8333, 0.4219], ["N", 0.0, 0.0, 0.4219], ["N", 0.1667, 0.3333, 0.4219], ["N", 0.3333, 0.6667, 0.4219], ["N", 0.3333, 0.1667, 0.4219], ["N", 0.5, 0.5, 0.4219], ["N", 0.6667, 0.8333, 0.4219], ["N", 0.5, 0.0, 0.4219], ["N", 0.6667, 0.3333, 0.4219], ["N", 0.8333, 0.6667, 0.4219], ["N", 0.8333, 0.1667, 0.4219], ["Ga", 0.0, 0.5, 0.3798], ["Ga", 0.1667, 0.8333, 0.3798], ["Ga", 0.0, 0.0, 0.3798], ["Ga", 0.1667, 0.3333, 0.3798], ["Ga", 0.3333, 0.6667, 0.3798], ["Ga", 0.3333, 0.1667, 0.3798], ["Ga", 0.5, 0.5, 0.3798], ["Ga", 0.6667, 0.8333, 0.3798], ["Ga", 0.5, 0.0, 0.3798], ["Ga", 0.6667, 0.3333, 0.3798], ["Ga", 0.8333, 0.6667, 0.3798], ["Ga", 0.8333, 0.1667, 0.3798], ["N", 0.1667, 0.6667, 0.366], ["N", 0.3333, 1.0, 0.366], ["N", 0.1667, 0.1667, 0.366], ["N", 0.3333, 0.5, 0.366], ["N", 0.5, 0.8333, 0.366], ["N", 0.5, 0.3333, 0.366], ["N", 0.6667, 0.6667, 0.366], ["N", 0.8333, 1.0, 0.366], ["N", 0.6667, 0.1667, 0.366], ["N", 0.8333, 0.5, 0.366], ["N", 0.0, 0.8333, 0.366], ["N", 1.0, 0.3333, 0.366], ["H", 0.3333, 1.0, 0.3441], ["H", 0.1667, 0.1667, 0.3441], ["H", 0.3333, 0.5, 0.3441], ["H", 0.5, 0.8333, 0.3441], ["H", 0.6667, 0.6667, 0.3441], ["H", 0.6667, 0.1667, 0.3441], ["H", 0.8333, 0.5, 0.3441], ["H", 0.0, 0.8333, 0.3441], ["H", 1.0, 0.3333, 0.3441], ["Ga", 0.9998, 0.5021, 0.0013], ["Ga", 0.1695, 0.8403, 0.0003], ["Ga", 0.0008, 0.0016, 0.0022], ["Ga", 0.1664, 0.3347, 0.0005], ["Ga", 0.3331, 0.6687, 0.0007], ["Ga", 0.3308, 0.1645, 0.0007], ["Ga", 0.4971, 0.5023, 0.0005], ["Ga", 0.6674, 0.8383, 0.0016], ["Ga", 0.5044, 0.0046, 0.9978], ["Ga", 0.6673, 0.3368, 0.0001], ["Ga", 0.8353, 0.6696, 0.9968], ["Ga", 0.8359, 0.17, 0.0016], ["N", 0.1667, 0.6708, 0.013], ["N", 0.339, 0.003, 0.0142], ["N", 0.167, 0.169, 0.0143], ["N", 0.332, 0.5019, 0.0144], ["N", 0.4989, 0.8361, 0.0136], ["N", 0.4976, 0.3354, 0.0138], ["N", 0.6678, 0.6684, 0.0122], ["N", 0.8348, 0.0035, 0.0155], ["N", 0.669, 0.1705, 0.0135], ["N", 0.8341, 0.5049, 0.0132], ["N", 0.9988, 0.8329, 0.0137], ["N", 0.0014, 0.3367, 0.0149], ["Ga", 0.1668, 0.6674, 0.0556], ["Ga", 0.3348, 0.0005, 0.0557], ["Ga", 0.1671, 0.1673, 0.0561], ["Ga", 0.3332, 0.5001, 0.056], ["Ga", 0.4998, 0.8343, 0.0556], ["Ga", 0.4996, 0.3334, 0.0556], ["Ga", 0.6675, 0.6667, 0.0551], ["Ga", 0.8337, 0.0008, 0.0566], ["Ga", 0.6665, 0.1669, 0.0555], ["Ga", 0.8332, 0.501, 0.0553], ["Ga", 0.9994, 0.8324, 0.0556], ["Ga", 0.0003, 0.3336, 0.0563], ["N", 0.0, 0.5, 0.0696], ["N", 0.1667, 0.8333, 0.0696], ["N", 0.0, 0.0, 0.0696], ["N", 0.1667, 0.3333, 0.0696], ["N", 0.3333, 0.6667, 0.0696], ["N", 0.3333, 0.1667, 0.0696], ["N", 0.5, 0.5, 0.0696], ["N", 0.6667, 0.8333, 0.0696], ["N", 0.5, 0.0, 0.0696], ["N", 0.6667, 0.3333, 0.0696], ["N", 0.8333, 0.6667, 0.0696], ["N", 0.8333, 0.1667, 0.0696], ["Ga", 0.0, 0.5, 0.1117], ["Ga", 0.1667, 0.8333, 0.1117], ["Ga", 0.0, 0.0, 0.1117], ["Ga", 0.1667, 0.3333, 0.1117], ["Ga", 0.3333, 0.6667, 0.1117], ["Ga", 0.3333, 0.1667, 0.1117], ["Ga", 0.5, 0.5, 0.1117], ["Ga", 0.6667, 0.8333, 0.1117], ["Ga", 0.5, 0.0, 0.1117], ["Ga", 0.6667, 0.3333, 0.1117], ["Ga", 0.8333, 0.6667, 0.1117], ["Ga", 0.8333, 0.1667, 0.1117], ["N", 0.1667, 0.6667, 0.1254], ["N", 0.3333, 1.0, 0.1254], ["N", 0.1667, 0.1667, 0.1254], ["N", 0.3333, 0.5, 0.1254], ["N", 0.5, 0.8333, 0.1254], ["N", 0.5, 0.3333, 0.1254], ["N", 0.6667, 0.6667, 0.1254], ["N", 0.8333, 1.0, 0.1254], ["N", 0.6667, 0.1667, 0.1254], ["N", 0.8333, 0.5, 0.1254], ["N", 0.0, 0.8333, 0.1254], ["N", 1.0, 0.3333, 0.1254], ["Ga", 0.1667, 0.6667, 0.1675], ["Ga", 0.3333, 1.0, 0.1675], ["Ga", 0.1667, 0.1667, 0.1675], ["Ga", 0.3333, 0.5, 0.1675], ["Ga", 0.5, 0.8333, 0.1675], ["Ga", 0.5, 0.3333, 0.1675], ["Ga", 0.6667, 0.6667, 0.1675], ["Ga", 0.8333, 1.0, 0.1675], ["Ga", 0.6667, 0.1667, 0.1675], ["Ga", 0.8333, 0.5, 0.1675], ["Ga", 0.0, 0.8333, 0.1675], ["Ga", 1.0, 0.3333, 0.1675], ["N", 0.0, 0.5, 0.1812], ["N", 0.1667, 0.8333, 0.1812], ["N", 0.0, 0.0, 0.1812], ["N", 0.1667, 0.3333, 0.1812], ["N", 0.3333, 0.6667, 0.1812], ["N", 0.3333, 0.1667, 0.1812], ["N", 0.5, 0.5, 0.1812], ["N", 0.6667, 0.8333, 0.1812], ["N", 0.5, 0.0, 0.1812], ["N", 0.6667, 0.3333, 0.1812], ["N", 0.8333, 0.6667, 0.1812], ["N", 0.8333, 0.1667, 0.1812], ["Ga", 0.0, 0.5, 0.2233], ["Ga", 0.1667, 0.8333, 0.2233], ["Ga", 0.0, 0.0, 0.2233], ["Ga", 0.1667, 0.3333, 0.2233], ["Ga", 0.3333, 0.6667, 0.2233], ["Ga", 0.3333, 0.1667, 0.2233], ["Ga", 0.5, 0.5, 0.2233], ["Ga", 0.6667, 0.8333, 0.2233], ["Ga", 0.5, 0.0, 0.2233], ["Ga", 0.6667, 0.3333, 0.2233], ["Ga", 0.8333, 0.6667, 0.2233], ["Ga", 0.8333, 0.1667, 0.2233], ["N", 0.1667, 0.6667, 0.2371], ["N", 0.3333, 1.0, 0.2371], ["N", 0.1667, 0.1667, 0.2371], ["N", 0.3333, 0.5, 0.2371], ["N", 0.5, 0.8333, 0.2371], ["N", 0.5, 0.3333, 0.2371], ["N", 0.6667, 0.6667, 0.2371], ["N", 0.8333, 1.0, 0.2371], ["N", 0.6667, 0.1667, 0.2371], ["N", 0.8333, 0.5, 0.2371], ["N", 0.0, 0.8333, 0.2371], ["N", 1.0, 0.3333, 0.2371], ["H", 0.3333, 1.0, 0.259], ["H", 0.1667, 0.1667, 0.259], ["H", 0.3333, 0.5, 0.259], ["H", 0.5, 0.8333, 0.259], ["H", 0.6667, 0.6667, 0.259], ["H", 0.6667, 0.1667, 0.259], ["H", 0.8333, 0.5, 0.259], ["H", 0.0, 0.8333, 0.259], ["H", 1.0, 0.3333, 0.259], ["O", 0.4996, 0.6832, 0.9109], ["O", 0.256, 0.5642, 0.8445], ["O", 0.6502, 0.3139, 0.6439], ["O", 0.2757, 0.2545, 0.7837], ["Nb", 0.4295, 0.6456, 0.8254], ["O", 0.5085, 0.9943, 0.6417], ["O", 0.4888, 0.3119, 0.7502], ["O", 0.7935, 0.5553, 0.7619], ["Nb", 0.8931, 0.7084, 0.9174], ["Nb", 0.6123, 0.4202, 0.6752], ["Nb", 0.2468, 0.9906, 0.929], ["O", 0.8715, 0.3873, 0.8537], ["O", 0.9848, 0.5181, 0.8032], ["Hf", 0.7676, 0.3904, 0.8878], ["Hf", 0.4193, 0.1211, 0.7301], ["O", 0.85, 0.2924, 0.9105], ["O", 0.1169, 0.1687, 0.6869], ["O", 0.0715, 0.8436, 0.9107], ["O", 0.7057, 0.5928, 0.6932], ["O", 0.7713, 0.669, 0.883], ["O", 0.9891, 0.0945, 0.6363], ["O", 0.824, 0.8528, 0.9158], ["O", 0.9946, 0.4772, 0.9613], ["O", 0.9665, 0.8235, 0.7402], ["Hf", 0.6404, 0.1492, 0.6708], ["O", 0.6453, 0.1575, 0.8769], ["O", 0.4974, 0.0407, 0.8162], ["O", 0.4673, 0.4885, 0.9599], ["O", 0.174, 0.4422, 0.9122], ["O", 0.0395, 0.2741, 0.8615], ["O", 0.5318, 0.0213, 0.9591], ["O", 0.9743, 0.1577, 0.9123], ["Nb", 0.7359, 0.7639, 0.6698], ["O", 0.4346, 0.7755, 0.7434], ["O", 0.6624, 0.3046, 0.6972], ["O", 0.447, 0.0275, 0.6921], ["O", 0.6117, 0.4192, 0.9046], ["O", 0.3366, 0.8936, 0.9125], ["O", 0.7635, 0.0945, 0.6963], ["Hf", 0.0549, 0.4326, 0.8349], ["O", 0.5888, 0.8102, 0.842], ["O", 0.889, 0.9324, 0.6844], ["Hf", 0.1726, 0.2584, 0.8921], ["Hf", 0.7749, 0.9458, 0.8167], ["O", 0.2228, 0.0614, 0.7218], ["O", 0.5205, 0.5764, 0.8602], ["O", 0.3742, 0.3881, 0.9092], ["Nb", 0.0051, 0.348, 0.9392], ["O", 0.3062, 0.1853, 0.6414], ["O", 0.338, 0.6521, 0.9609], ["O", 0.6904, 0.9989, 0.7829], ["Nb", 0.2849, 0.2951, 0.6689], ["O", 0.3025, 0.4598, 0.7445], ["O", 0.1881, 0.105, 0.9088], ["Hf", 0.6757, 0.7817, 0.8821], ["O", 0.6503, 0.351, 0.9617], ["O", 0.2759, 0.6832, 0.6953], ["O", 0.9813, 0.0603, 0.8057], ["Hf", 0.3415, 0.8518, 0.6657], ["O", 0.2086, 0.3764, 0.6407], ["Hf", 0.7736, 0.091, 0.7424], ["Nb", 0.6376, 0.1903, 0.8328], ["O", 0.6942, 0.8828, 0.9633], ["O", 0.3094, 0.2845, 0.8589], ["O", 0.5676, 0.7322, 0.6938], ["O", 0.8285, 0.9621, 0.8611], ["O", 0.6726, 0.8343, 0.6415], ["O", 0.8134, 0.6914, 0.6435], ["Nb", 0.3625, 0.5483, 0.9334], ["O", 0.9899, 0.0049, 0.9626], ["O", 0.691, 0.3131, 0.8007], ["O", 0.915, 0.5565, 0.9071], ["O", 0.4578, 0.5219, 0.8017], ["O", 0.0902, 0.3549, 0.7999], ["O", 0.012, 0.153, 0.7455], ["Nb", 0.4316, 0.4327, 0.764], ["O", 0.3309, 0.6855, 0.6419], ["O", 0.565, 0.608, 0.7444], ["O", 0.0315, 0.5197, 0.6424], ["O", 0.5131, 0.4696, 0.6455], ["Hf", 0.7748, 0.7374, 0.7562], ["O", 0.6005, 0.3406, 0.8524], ["Nb", 0.4153, 0.6392, 0.7181], ["O", 0.3987, 0.7506, 0.8], ["Hf", 0.8342, 0.1411, 0.8772], ["O", 0.3465, 0.9915, 0.7629], ["O", 0.1871, 0.8827, 0.9622], ["O", 0.1597, 0.3491, 0.9609], ["Hf", 0.4898, 0.3234, 0.9405], ["O", 0.792, 0.9162, 0.7382], ["Hf", 0.174, 0.5145, 0.6661], ["Nb", 0.8473, 0.9954, 0.941], ["O", 0.8475, 0.679, 0.9568], ["O", 0.4501, 0.1518, 0.9166], ["Hf", 0.5342, 0.025, 0.9179], ["O", 0.4354, 0.311, 0.6933], ["O", 0.7998, 0.1659, 0.643], ["O", 0.8621, 0.3005, 0.7549], ["O", 0.3254, 0.1616, 0.961], ["Hf", 0.0235, 0.9986, 0.7211], ["Nb", 0.9288, 0.1437, 0.6696], ["Nb", 0.8413, 0.4312, 0.777], ["O", 0.6912, 0.9806, 0.9059], ["Hf", 0.4742, 0.9298, 0.7743], ["O", 0.5871, 0.0761, 0.7423], ["Nb", 0.0939, 0.2085, 0.7827], ["Nb", 0.4879, 0.4031, 0.8714], ["O", 0.0105, 0.3253, 0.6814], ["O", 0.8692, 0.1798, 0.9614], ["O", 0.7755, 0.1337, 0.8329], ["O", 0.7596, 0.7836, 0.796], ["O", 0.317, 0.4727, 0.689], ["O", 0.1961, 0.8537, 0.6443]]}, "structure_after_r2scan": {"lattice_angstrom": [[9.567, 5.524, 0.0], [-9.567, 5.524, 0.0], [0.0, 0.0, 46.523]], "sites_fractional": [["Ga", 0.0021, 0.5026, 0.6041], ["Ga", 0.1687, 0.8348, 0.6051], ["Ga", 0.9989, 0.0078, 0.602], ["Ga", 0.1694, 0.3341, 0.6015], ["Ga", 0.3329, 0.6673, 0.6021], ["Ga", 0.332, 0.1671, 0.6023], ["Ga", 0.503, 0.4974, 0.6051], ["Ga", 0.6645, 0.8317, 0.6019], ["Ga", 0.5014, 0.9993, 0.6017], ["Ga", 0.665, 0.3311, 0.6035], ["Ga", 0.8338, 0.6707, 0.6037], ["Ga", 0.8314, 0.1651, 0.6028], ["N", 0.1663, 0.6693, 0.5889], ["N", 0.3342, 0.0013, 0.5897], ["N", 0.168, 0.1686, 0.5879], ["N", 0.3394, 0.5026, 0.5895], ["N", 0.4997, 0.8327, 0.5885], ["N", 0.5005, 0.3326, 0.5894], ["N", 0.6652, 0.6645, 0.5894], ["N", 0.8284, 0.9987, 0.5882], ["N", 0.6669, 0.1676, 0.5889], ["N", 0.8328, 0.5013, 0.591], ["N", 0.0027, 0.8389, 0.591], ["N", 0.9997, 0.3326, 0.5899], ["Ga", 0.1665, 0.6673, 0.5475], ["Ga", 0.333, 0.9999, 0.5476], ["Ga", 0.1671, 0.1671, 0.5466], ["Ga", 0.3352, 0.5009, 0.5475], ["Ga", 0.5, 0.8331, 0.547], ["Ga", 0.5002, 0.3336, 0.5476], ["Ga", 0.666, 0.6658, 0.5476], ["Ga", 0.8325, 1.0, 0.5469], ["Ga", 0.6667, 0.167, 0.5472], ["Ga", 0.8334, 0.5002, 0.5481], ["Ga", 0.0009, 0.8342, 0.5481], ["Ga", 0.9999, 0.3333, 0.5476], ["N", 0.0, 0.5, 0.5335], ["N", 0.1667, 0.8333, 0.5335], ["N", 0.0, 0.0, 0.5335], ["N", 0.1667, 0.3333, 0.5335], ["N", 0.3333, 0.6667, 0.5335], ["N", 0.3333, 0.1667, 0.5335], ["N", 0.5, 0.5, 0.5335], ["N", 0.6667, 0.8333, 0.5335], ["N", 0.5, 0.0, 0.5335], ["N", 0.6667, 0.3333, 0.5335], ["N", 0.8333, 0.6667, 0.5335], ["N", 0.8333, 0.1667, 0.5335], ["Ga", 0.0, 0.5, 0.4914], ["Ga", 0.1667, 0.8333, 0.4914], ["Ga", 0.0, 0.0, 0.4914], ["Ga", 0.1667, 0.3333, 0.4914], ["Ga", 0.3333, 0.6667, 0.4914], ["Ga", 0.3333, 0.1667, 0.4914], ["Ga", 0.5, 0.5, 0.4914], ["Ga", 0.6667, 0.8333, 0.4914], ["Ga", 0.5, 0.0, 0.4914], ["Ga", 0.6667, 0.3333, 0.4914], ["Ga", 0.8333, 0.6667, 0.4914], ["Ga", 0.8333, 0.1667, 0.4914], ["N", 0.1667, 0.6667, 0.4777], ["N", 0.3333, 1.0, 0.4777], ["N", 0.1667, 0.1667, 0.4777], ["N", 0.3333, 0.5, 0.4777], ["N", 0.5, 0.8333, 0.4777], ["N", 0.5, 0.3333, 0.4777], ["N", 0.6667, 0.6667, 0.4777], ["N", 0.8333, 1.0, 0.4777], ["N", 0.6667, 0.1667, 0.4777], ["N", 0.8333, 0.5, 0.4777], ["N", 0.0, 0.8333, 0.4777], ["N", 1.0, 0.3333, 0.4777], ["Ga", 0.1667, 0.6667, 0.4356], ["Ga", 0.3333, 1.0, 0.4356], ["Ga", 0.1667, 0.1667, 0.4356], ["Ga", 0.3333, 0.5, 0.4356], ["Ga", 0.5, 0.8333, 0.4356], ["Ga", 0.5, 0.3333, 0.4356], ["Ga", 0.6667, 0.6667, 0.4356], ["Ga", 0.8333, 1.0, 0.4356], ["Ga", 0.6667, 0.1667, 0.4356], ["Ga", 0.8333, 0.5, 0.4356], ["Ga", 0.0, 0.8333, 0.4356], ["Ga", 1.0, 0.3333, 0.4356], ["N", 0.0, 0.5, 0.4219], ["N", 0.1667, 0.8333, 0.4219], ["N", 0.0, 0.0, 0.4219], ["N", 0.1667, 0.3333, 0.4219], ["N", 0.3333, 0.6667, 0.4219], ["N", 0.3333, 0.1667, 0.4219], ["N", 0.5, 0.5, 0.4219], ["N", 0.6667, 0.8333, 0.4219], ["N", 0.5, 0.0, 0.4219], ["N", 0.6667, 0.3333, 0.4219], ["N", 0.8333, 0.6667, 0.4219], ["N", 0.8333, 0.1667, 0.4219], ["Ga", 0.0, 0.5, 0.3798], ["Ga", 0.1667, 0.8333, 0.3798], ["Ga", 0.0, 0.0, 0.3798], ["Ga", 0.1667, 0.3333, 0.3798], ["Ga", 0.3333, 0.6667, 0.3798], ["Ga", 0.3333, 0.1667, 0.3798], ["Ga", 0.5, 0.5, 0.3798], ["Ga", 0.6667, 0.8333, 0.3798], ["Ga", 0.5, 0.0, 0.3798], ["Ga", 0.6667, 0.3333, 0.3798], ["Ga", 0.8333, 0.6667, 0.3798], ["Ga", 0.8333, 0.1667, 0.3798], ["N", 0.1667, 0.6667, 0.366], ["N", 0.3333, 1.0, 0.366], ["N", 0.1667, 0.1667, 0.366], ["N", 0.3333, 0.5, 0.366], ["N", 0.5, 0.8333, 0.366], ["N", 0.5, 0.3333, 0.366], ["N", 0.6667, 0.6667, 0.366], ["N", 0.8333, 1.0, 0.366], ["N", 0.6667, 0.1667, 0.366], ["N", 0.8333, 0.5, 0.366], ["N", 0.0, 0.8333, 0.366], ["N", 1.0, 0.3333, 0.366], ["H", 0.3333, 1.0, 0.3441], ["H", 0.1667, 0.1667, 0.3441], ["H", 0.3333, 0.5, 0.3441], ["H", 0.5, 0.8333, 0.3441], ["H", 0.6667, 0.6667, 0.3441], ["H", 0.6667, 0.1667, 0.3441], ["H", 0.8333, 0.5, 0.3441], ["H", 0.0, 0.8333, 0.3441], ["H", 1.0, 0.3333, 0.3441], ["Ga", 0.9986, 0.4979, 0.0008], ["Ga", 0.1684, 0.8363, 0.0003], ["Ga", 0.9995, 0.9977, 0.002], ["Ga", 0.1661, 0.3317, 0.0002], ["Ga", 0.3324, 0.6652, 0.0001], ["Ga", 0.3297, 0.1604, 0.0005], ["Ga", 0.4961, 0.4978, 0.0002], ["Ga", 0.666, 0.8345, 0.0019], ["Ga", 0.503, 0.0009, 0.9977], ["Ga", 0.6665, 0.333, 0.9999], ["Ga", 0.8352, 0.6659, 0.997], ["Ga", 0.8351, 0.1658, 0.0015], ["N", 0.166, 0.6665, 0.0128], ["N", 0.3376, 0.9994, 0.0141], ["N", 0.1661, 0.1656, 0.014], ["N", 0.3319, 0.499, 0.0142], ["N", 0.4974, 0.8325, 0.0135], ["N", 0.4969, 0.3316, 0.0137], ["N", 0.667, 0.6646, 0.0122], ["N", 0.834, 1.0, 0.0154], ["N", 0.6683, 0.1667, 0.0133], ["N", 0.8335, 0.5009, 0.0132], ["N", 0.9985, 0.8299, 0.0138], ["N", 0.0009, 0.3331, 0.0147], ["Ga", 0.1667, 0.6669, 0.0554], ["Ga", 0.3347, 0.0002, 0.0557], ["Ga", 0.167, 0.167, 0.0559], ["Ga", 0.3332, 0.4998, 0.0559], ["Ga", 0.4992, 0.8338, 0.0555], ["Ga", 0.4994, 0.333, 0.0556], ["Ga", 0.6673, 0.666, 0.0551], ["Ga", 0.8337, 0.0005, 0.0566], ["Ga", 0.6664, 0.1664, 0.0554], ["Ga", 0.8332, 0.5005, 0.0553], ["Ga", 0.9993, 0.8321, 0.0556], ["Ga", 0.0003, 0.3333, 0.0561], ["N", 0.0, 0.5, 0.0696], ["N", 0.1667, 0.8333, 0.0696], ["N", 0.0, 0.0, 0.0696], ["N", 0.1667, 0.3333, 0.0696], ["N", 0.3333, 0.6667, 0.0696], ["N", 0.3333, 0.1667, 0.0696], ["N", 0.5, 0.5, 0.0696], ["N", 0.6667, 0.8333, 0.0696], ["N", 0.5, 0.0, 0.0696], ["N", 0.6667, 0.3333, 0.0696], ["N", 0.8333, 0.6667, 0.0696], ["N", 0.8333, 0.1667, 0.0696], ["Ga", 0.0, 0.5, 0.1117], ["Ga", 0.1667, 0.8333, 0.1117], ["Ga", 0.0, 0.0, 0.1117], ["Ga", 0.1667, 0.3333, 0.1117], ["Ga", 0.3333, 0.6667, 0.1117], ["Ga", 0.3333, 0.1667, 0.1117], ["Ga", 0.5, 0.5, 0.1117], ["Ga", 0.6667, 0.8333, 0.1117], ["Ga", 0.5, 0.0, 0.1117], ["Ga", 0.6667, 0.3333, 0.1117], ["Ga", 0.8333, 0.6667, 0.1117], ["Ga", 0.8333, 0.1667, 0.1117], ["N", 0.1667, 0.6667, 0.1254], ["N", 0.3333, 1.0, 0.1254], ["N", 0.1667, 0.1667, 0.1254], ["N", 0.3333, 0.5, 0.1254], ["N", 0.5, 0.8333, 0.1254], ["N", 0.5, 0.3333, 0.1254], ["N", 0.6667, 0.6667, 0.1254], ["N", 0.8333, 1.0, 0.1254], ["N", 0.6667, 0.1667, 0.1254], ["N", 0.8333, 0.5, 0.1254], ["N", 0.0, 0.8333, 0.1254], ["N", 1.0, 0.3333, 0.1254], ["Ga", 0.1667, 0.6667, 0.1675], ["Ga", 0.3333, 1.0, 0.1675], ["Ga", 0.1667, 0.1667, 0.1675], ["Ga", 0.3333, 0.5, 0.1675], ["Ga", 0.5, 0.8333, 0.1675], ["Ga", 0.5, 0.3333, 0.1675], ["Ga", 0.6667, 0.6667, 0.1675], ["Ga", 0.8333, 1.0, 0.1675], ["Ga", 0.6667, 0.1667, 0.1675], ["Ga", 0.8333, 0.5, 0.1675], ["Ga", 0.0, 0.8333, 0.1675], ["Ga", 1.0, 0.3333, 0.1675], ["N", 0.0, 0.5, 0.1812], ["N", 0.1667, 0.8333, 0.1812], ["N", 0.0, 0.0, 0.1812], ["N", 0.1667, 0.3333, 0.1812], ["N", 0.3333, 0.6667, 0.1812], ["N", 0.3333, 0.1667, 0.1812], ["N", 0.5, 0.5, 0.1812], ["N", 0.6667, 0.8333, 0.1812], ["N", 0.5, 0.0, 0.1812], ["N", 0.6667, 0.3333, 0.1812], ["N", 0.8333, 0.6667, 0.1812], ["N", 0.8333, 0.1667, 0.1812], ["Ga", 0.0, 0.5, 0.2233], ["Ga", 0.1667, 0.8333, 0.2233], ["Ga", 0.0, 0.0, 0.2233], ["Ga", 0.1667, 0.3333, 0.2233], ["Ga", 0.3333, 0.6667, 0.2233], ["Ga", 0.3333, 0.1667, 0.2233], ["Ga", 0.5, 0.5, 0.2233], ["Ga", 0.6667, 0.8333, 0.2233], ["Ga", 0.5, 0.0, 0.2233], ["Ga", 0.6667, 0.3333, 0.2233], ["Ga", 0.8333, 0.6667, 0.2233], ["Ga", 0.8333, 0.1667, 0.2233], ["N", 0.1667, 0.6667, 0.2371], ["N", 0.3333, 1.0, 0.2371], ["N", 0.1667, 0.1667, 0.2371], ["N", 0.3333, 0.5, 0.2371], ["N", 0.5, 0.8333, 0.2371], ["N", 0.5, 0.3333, 0.2371], ["N", 0.6667, 0.6667, 0.2371], ["N", 0.8333, 1.0, 0.2371], ["N", 0.6667, 0.1667, 0.2371], ["N", 0.8333, 0.5, 0.2371], ["N", 0.0, 0.8333, 0.2371], ["N", 1.0, 0.3333, 0.2371], ["H", 0.3333, 1.0, 0.259], ["H", 0.1667, 0.1667, 0.259], ["H", 0.3333, 0.5, 0.259], ["H", 0.5, 0.8333, 0.259], ["H", 0.6667, 0.6667, 0.259], ["H", 0.6667, 0.1667, 0.259], ["H", 0.8333, 0.5, 0.259], ["H", 0.0, 0.8333, 0.259], ["H", 1.0, 0.3333, 0.259], ["O", 0.4915, 0.661, 0.9104], ["O", 0.2507, 0.5418, 0.8435], ["O", 0.6465, 0.3017, 0.6436], ["O", 0.2761, 0.2341, 0.7838], ["Nb", 0.4263, 0.6214, 0.8252], ["O", 0.5068, 0.9847, 0.6415], ["O", 0.4864, 0.2904, 0.7496], ["O", 0.793, 0.5338, 0.761], ["Nb", 0.8914, 0.6919, 0.9177], ["Nb", 0.6116, 0.4103, 0.6749], ["Nb", 0.2441, 0.9755, 0.9287], ["O", 0.8659, 0.3704, 0.8524], ["O", 0.9856, 0.4961, 0.8016], ["Hf", 0.7661, 0.3759, 0.8869], ["Hf", 0.4162, 0.0982, 0.7308], ["O", 0.8495, 0.2786, 0.9097], ["O", 0.1125, 0.1531, 0.6879], ["O", 0.0686, 0.8259, 0.9104], ["O", 0.7142, 0.5835, 0.6925], ["O", 0.7698, 0.6503, 0.8828], ["O", 0.9922, 0.0845, 0.637], ["O", 0.8145, 0.8296, 0.9169], ["O", 0.9918, 0.4644, 0.9611], ["O", 0.9656, 0.8024, 0.7391], ["Hf", 0.6395, 0.1382, 0.6709], ["O", 0.6439, 0.141, 0.877], ["O", 0.4952, 0.0202, 0.8166], ["O", 0.4636, 0.4749, 0.9597], ["O", 0.1682, 0.4261, 0.9117], ["O", 0.0335, 0.2551, 0.8617], ["O", 0.5255, 0.0109, 0.9588], ["O", 0.9692, 0.1395, 0.9126], ["Nb", 0.735, 0.7508, 0.6692], ["O", 0.435, 0.7572, 0.7437], ["O", 0.6585, 0.2918, 0.6969], ["O", 0.4483, 0.0141, 0.6924], ["O", 0.6066, 0.3993, 0.9038], ["O", 0.3344, 0.8794, 0.9115], ["O", 0.7612, 0.0806, 0.6962], ["Hf", 0.05, 0.4116, 0.8342], ["O", 0.588, 0.7855, 0.8415], ["O", 0.8866, 0.919, 0.6844], ["Hf", 0.1666, 0.2404, 0.8923], ["Hf", 0.7732, 0.922, 0.8168], ["O", 0.2221, 0.0426, 0.721], ["O", 0.5146, 0.5521, 0.8601], ["O", 0.3673, 0.3686, 0.9091], ["Nb", 0.9994, 0.334, 0.9391], ["O", 0.3086, 0.1826, 0.6412], ["O", 0.3342, 0.64, 0.9604], ["O", 0.6916, 0.9786, 0.7831], ["Nb", 0.2771, 0.282, 0.6695], ["O", 0.3027, 0.4416, 0.7443], ["O", 0.182, 0.0864, 0.9089], ["Hf", 0.6711, 0.7584, 0.8823], ["O", 0.6468, 0.3388, 0.9615], ["O", 0.2749, 0.6711, 0.6953], ["O", 0.9818, 0.0311, 0.8076], ["Hf", 0.3404, 0.841, 0.6657], ["O", 0.2095, 0.3696, 0.6405], ["Hf", 0.7708, 0.069, 0.7426], ["Nb", 0.6361, 0.1714, 0.8326], ["O", 0.6875, 0.8719, 0.9635], ["O", 0.3, 0.2609, 0.859], ["O", 0.564, 0.7127, 0.6936], ["O", 0.8233, 0.9403, 0.8619], ["O", 0.671, 0.8253, 0.6417], ["O", 0.8248, 0.695, 0.6428], ["Nb", 0.3542, 0.5301, 0.9337], ["O", 0.9838, 0.9907, 0.9625], ["O", 0.6933, 0.2892, 0.7997], ["O", 0.9113, 0.539, 0.9071], ["O", 0.4567, 0.4998, 0.8016], ["O", 0.0782, 0.3216, 0.8005], ["O", 0.0089, 0.126, 0.7471], ["Nb", 0.4306, 0.4126, 0.7636], ["O", 0.3288, 0.676, 0.6417], ["O", 0.564, 0.5855, 0.744], ["O", 0.0291, 0.5102, 0.6423], ["O", 0.5314, 0.4776, 0.6449], ["Hf", 0.7738, 0.7161, 0.7553], ["O", 0.5927, 0.318, 0.8514], ["Nb", 0.4125, 0.6221, 0.718], ["O", 0.3998, 0.729, 0.7999], ["Hf", 0.8297, 0.1198, 0.8771], ["O", 0.3427, 0.9672, 0.7631], ["O", 0.1839, 0.8682, 0.9618], ["O", 0.1602, 0.3405, 0.9604], ["Hf", 0.4862, 0.3099, 0.9403], ["O", 0.7884, 0.8936, 0.7376], ["Hf", 0.1707, 0.5045, 0.6661], ["Nb", 0.8403, 0.9783, 0.9407], ["O", 0.8483, 0.6651, 0.9573], ["O", 0.4457, 0.1373, 0.9161], ["Hf", 0.5304, 0.0112, 0.9176], ["O", 0.4335, 0.3065, 0.6924], ["O", 0.7993, 0.1557, 0.6428], ["O", 0.8622, 0.2801, 0.7533], ["O", 0.323, 0.1502, 0.9608], ["Hf", 0.0215, 0.9782, 0.7208], ["Nb", 0.9256, 0.1297, 0.6697], ["Nb", 0.8414, 0.4099, 0.7756], ["O", 0.6879, 0.9649, 0.9066], ["Hf", 0.4733, 0.9097, 0.775], ["O", 0.5852, 0.0552, 0.7427], ["Nb", 0.092, 0.1789, 0.7842], ["Nb", 0.4798, 0.3782, 0.8711], ["O", 0.0099, 0.3126, 0.6811], ["O", 0.8673, 0.168, 0.9615], ["O", 0.7725, 0.112, 0.8331], ["O", 0.7584, 0.7621, 0.7951], ["O", 0.311, 0.4589, 0.6889], ["O", 0.197, 0.8465, 0.6443]]}, "definitions": "The barrier for holes is the channel's valence edge less the insulator's, and that for electrons is the insulator's conduction edge less the channel's. By our own rule, the glass's valence edge passes over one filled level for every 20 anions, which in oxides usually puts it 0.2 to 0.7 eV under the highest, and with nitrogen can put it further. Its conduction edge passes over up to as many empty levels that are spread over fewer than ten atoms.", "run_times": ["r²SCAN and HSE06 on the channel's crystal (4 atoms): 11 s on 16 vCPUs (Intel Xeon).", "melt, quench and vibrations of the glass with PET-MAD, 6 runs (104 atoms): 812 to 905 s each on 4 vCPUs (Intel Xeon).", "r²SCAN relaxation of the glass in the DFT code, 6 runs (104 atoms): 256 to 833 s each on 16 vCPUs (AMD EPYC, Intel Xeon).", "levels of the glass in the DFT code, once with HSE06 and twice with dielectric-dependent PBE0, 6 runs (104 atoms): 394 to 778 s each on 16 vCPUs (AMD EPYC, Intel Xeon).", "melt and quench of the insulator on the channel with PET-MAD, 10 runs (281 atoms): 867 to 1,239 s each on 16 vCPUs (AMD EPYC, Intel Xeon).", "r²SCAN relaxation of the stack in the DFT code, 10 runs (371 atoms): 460 to 1,117 s each on 16 vCPUs (AMD EPYC, Intel Xeon)."]}